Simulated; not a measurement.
{"formula": "NaMgNiAtO6", "space_group": "P312", "property": "Bader charges", "method": {"name": "r²SCAN+U (U = 2.4 eV on Ni), with Bader's analysis of the density", "program": "our DFT code", "known_error": "In our tests on over 100 crystals, our DFT code's and VASP's mean charges of an element differed by 0.01 e in the median, and by about 0.3 e at most, in perchlorates, where our DFT code's match a calculation with all the electrons."}, "notes": ["A Bader charge is not an oxidation state: in a salt it's usually smaller, and in an alloy it also counts how the atoms share the space.", "Our own script averages the atoms' charges, and gives any maximum of the density on a bond between two like atoms of a non-metal or metalloid to those atoms.", "The values leave out spin–orbit coupling.", "The remaining notes are on the crystal's structure and ground state.", "Nearly all the compounds of At from which the hull is built are copies of like elements' compounds, so a missing competing phase is likelier than usual.", "Spin–orbit coupling, left out unless a result names it, is strong in At. In our r²SCAN tests it raised four astatides' formation energies by 0.2 eV per At atom, lowered KAtF₄'s by as much, and narrowed the astatides' gaps by up to 0.9 eV.", "In our tests on oxides of divalent Mn or Ni, the gap in r²SCAN with a U was mostly too narrow, by up to 1.8 eV.", "r²SCAN+U can choose the wrong magnetic order, or give one to a crystal that really has none."], "values": {"mean_charges_e": {"Na": 0.91, "Mg": 1.74, "Ni": 1.34, "At": 3.24, "O": -1.21}, "mean_basin_volumes_Å3": {"Na": 10.1, "Mg": 4.5, "Ni": 9.1, "At": 11.6, "O": 16.6}}, "structure": {"cell": {"a": 5.286, "c": 5.807}, "sites": [["Na", "1a", 0, 0, 0], ["Mg", "1b", 0, 0, 0.5], ["Ni", "1d", "1/3", "2/3", 0.5], ["At", "1f", "2/3", "1/3", 0.5], ["O", "6l", 0.3429, 0.0115, 0.6828]], "relaxed_in": "r²SCAN+U (U = 2.4 eV on Ni)", "starting_structure": "a guess, made by putting other elements into another crystal's structure, with its cell estimated from like compounds, by learned potentials and a fit to DFT's volumes"}, "ground_state": {"method": "r²SCAN+U", "program": "our DFT code", "energy_above_hull_meV_per_atom": 108, "magnetic_order": "antiferromagnetic"}, "notes_on_the_results": {"notes": ["The basins leave out 4% of the cell, where the density is under 0.001 electrons per bohr³."]}, "run_times": {"this_property": ["Our DFT code, r²SCAN+U single point with Bader charges (20 atoms, 192 k-points, spin-polarised): 88 s on 16 vCPUs (Intel Xeon)."]}}